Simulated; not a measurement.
{"formula": "Pd2V2O7", "space_group": "C2/c", "property": "effective masses", "method": {"name": "r²SCAN without spin–orbit coupling or phonons, as the bare bands' conductivity masses, averaged over each edge's carriers at 300 K", "program": "The DFT code and BoltzTraP2 26.3.1"}, "notes": ["A carrier's mass is the harmonic mean over directions.", "The distance to the next band is the least at one k-point, among the states within 0.1 eV of the edge.", "Coordinates of k are in the reciprocal axes of the conventional cell.", "The remaining notes are on the crystal's structure and ground state.", "In our tests on compounds of Rh, Ir, Pd, Pt or Au with oxygen or a halogen, the gap in r²SCAN was typically 30 to 50% narrower than HSE06's, which may itself be too wide."], "caution": "Some of these results are doubtful; see the notes after them.", "values": {"electron_mass_mₑ": 1.9, "electron_masses_by_direction_mₑ": {"at 8° from c": 1.1, "along b": 2.2, "at 8° from the normal to the bc plane": 4.7}, "electron_density_of_states_mass_mₑ": 2.2, "effective_density_of_conduction_states_at_300_K_per_cm3": 8.1e+19, "conduction_bottom_at": "Γ", "distance_to_the_next_conduction_band_eV": 0.15, "hole_mass_mₑ": 3.7, "hole_masses_by_direction_mₑ": {"along b": 2.5, "at 8° from c": 2.8, "at 8° from the normal to the bc plane": 16}, "hole_density_of_states_mass_mₑ": 6.0, "effective_density_of_valence_states_at_300_K_per_cm3": 3.7e+20, "valence_top_at": "near k = (0, 0.59, 0)", "distance_to_the_next_valence_band_eV": 0.01}, "structure": {"cell": {"a": 8.408, "b": 8.112, "c": 10.348, "beta": 97.89}, "sites": [["Pd", "8f", 0.2102, 0.0666, 0.4925], ["V", "8f", 0.1924, 0.2718, 0.7811], ["O", "4e", 0, 0.6335, 0.25], ["O", "8f", 0.1693, 0.0888, 0.8487], ["O", "8f", 0.1855, 0.1063, 0.1206], ["O", "8f", 0.2362, 0.2572, 0.3712]], "relaxed_in": "r²SCAN", "starting_structure": "a calculated one from the Alexandria database"}, "ground_state": {"method": "r²SCAN", "program": "dft", "energy_above_hull_meV_per_atom": 51, "magnetic_order": "none"}, "notes_on_the_results": {"notes": ["The gap of these bands, 1.23 eV, is well under HSE06's with spin–orbit coupling, 2.64, so their edges may be other states than the real ones, or have other shapes."], "on_the_method": {"known_error": "We have no test on bands as narrow as its holes', whose masses depend strongly on the functional, and whose real carriers often hop as small polarons."}}, "run_times": {"this_property": ["r²SCAN single point with band energies, 5 runs (22 atoms, 30 k-points): from 12 s (bands at 44 k-points) to 38 s (bands at 320 k-points) on 16 vCPUs (AMD EPYC), summing to 2.3 min.", "r²SCAN single point with band energies, 2 runs (22 atoms, 30 k-points): 12 s (bands at 1 k-point) and 15 s (bands at 12 k-points) on 4 vCPUs (AMD EPYC).", "BoltzTraP2, band interpolation and Boltzmann transport (22 atoms, 11 bands, 566 irreducible k-points): 22 s on 4 vCPUs (AMD EPYC).", "Together these used 40 vCPU-minutes."]}}